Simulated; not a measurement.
{"title": "A matched pair for the selective deposition of HfO₂: HfCp(OMe)₃, with no inhibitor, on Cu(111) and on AlN", "precursor": "HfCp(OMe)₃ [(cyclopentadienyl)trimethoxohafnium]", "series": ["Selective deposition: each precursor, with no inhibitor, on two surfaces. The first is bare Cu(111), and the second is AlN(0001), with NH₂ on three in four of the top Al atoms and NH₃ on the rest", "Selective deposition: HfCp(OMe)₃ [(cyclopentadienyl)trimethoxohafnium], with no inhibitor, on two surfaces. The first is bare Cu(111), and the second is each member in turn"], "method": "Plane-wave PAW DFT, on periodic slabs. Learned potentials quenched any glass and proposed the poses and paths, and r²SCAN+rVV10 refined the lowest, so it gives the structures, bond lengths and charges. The other functionals' energies are single points on those structures, with hybrids only where the slab has a gap. A lower pose or path may exist, and only a few sorts of first reaction were searched.", "known_errors": "Such calculations failed our test of whether they predict a measured selectivity. A kinetic rule, which we fixed beforehand, turned their energies into a call of growth on one surface, on the other, or with no selectivity. It was right for 22 of 50 published cases (44%), where always saying “no selectivity” is right for 25. Of the 25 selective cases it got 6 and had 3 backwards, and it called 9 of the other 25 selective. Where all the functionals agreed it was right for 19 of 38. On 24 further cases it got 11, as does that same guess. This tests the slabs, the energies and that rule together, and says nothing of any one energy's accuracy. The simpler comparisons of rates that are given here weren't tested themselves, and neither they nor the methods' agreement should be read as a forecast of whether or where a film grows. Each surface is one small, ideal patch, which is taken to stay as it is. A rate is that of the most reactive site that was found, however scarce, so a face with few such sites can seem as reactive as one with many. Steps, grain boundaries, dirt, later reactions, the precursor's decomposition in the gas and the growth of nuclei are left out, so a ratio of first steps' rates isn't a film's selectivity. This method's transition states missed our check against measurements: r²SCAN+rVV10 put 18 of 19, mostly of small molecules on silicon and metals, lower against the gas than experiments do, and was off by 0.38 eV on average (76% of their mean size, or 3.7 decades in a rate at 250 °C), and rev-vdW-DF2 by 0.30 eV (59%). A second check judged r²SCAN+rVV10's mean errors by pass marks that we fixed beforehand. Its measurements are mostly of small molecules, and its desorptions mostly of weakly bound ones, near 200 K. The 55 free-energy barriers to desorption from metals were 22% off, mostly too high, which passes, but is no better than guessing one value for all (rev-vdW-DF2 was 30% off, mostly too low, and misses). Without Au and Ag r²SCAN+rVV10's error is 32%, which would miss. The 31 on bare oxides and graphite were 18% off, which passes (rev-vdW-DF2 was 29% off, and misses). The 20 prefactors of desorption were 1.5 decades off, mostly too high, which only just passes, but is no better than guessing one value for all. The 16 free-energy barriers to a first reaction on metals were 26% off, mostly too low, which misses (rev-vdW-DF2 was 26% off, mostly too low, and misses). The 14 free-energy barriers to a layer's decomposition on metals were 51% off, mostly too high, which misses, and is no better than guessing one value for all (rev-vdW-DF2 was 50% off, and misses). The worst was four times too high, in a perfect layer that left its fragments no free site, and 3 more layers gave no value. The 10 chances that a precursor reacts at a collision were 4.2 decades off, too high in 8, which misses, and is no better than guessing one value for all (rev-vdW-DF2 was 4.0 decades off, too high in 8, and misses). About half of those references are our estimates from the dose that saturates a face, whereas the calculation is for its best site. The 12 chances that H₂ or CH₄ reacts at a collision with a metal were 1.6 decades off, too high in 12, which passes (rev-vdW-DF2 was 1.0 decades off, too high in 10, and passes). The 43 full layers' densities were 27% off, which misses. On metals the outcome was right for 42 of 43 molecules that react on heating, and 18 of 27 that leave whole, which misses. Another 5 of its slowest cases hadn't ended. No rate was checked for a precursor of Mo, Ru or Hf, on a native oxide, or for any precursor on a layer.", "definitions": "Energies are electronic ones, in eV, with no zero-point term. A binding energy, a top and a reaction energy count from the surface and the molecule apart, and are negative where they lie lower. A reaction's top is its highest saddle, or what stands in for one, and its products may lie higher still. Its barrier is that top above the whole molecule's bound state, as it's given. No barrier was searched between that state and the gas or a path's start, so the desorption barrier is taken as the binding's size. A reaction's values are those of the site where its path was followed, and its product may lie lower at another. A table of the fastest reaction's rates takes each method's own fastest at each temperature. A star marks what is bound to the surface, and ·H a molecule or ligand that has taken up a hydrogen.", "rates": {"about": "Rates are by transition-state theory, from each named method's energies on r²SCAN+rVV10's structures, with a value for each temperature. The spread is the range of the methods' logarithms. rev-vdW-DF2 and optB88-vdW are close kin, so their agreement shows little. Gases are ideal, with their translation, rigid rotation, symmetry number and spin. Calculated vibrations are r²SCAN+rVV10's harmonic ones, of the whole molecule and of the surface's light atoms that it engages. A small imaginary one counts as real, and any under 50 cm⁻¹ is raised to that. Estimated vibrations come from a rule of ours, which turns a gas's rigid motions into soft vibrations and is fitted to calculated ones, so their prefactors are only typical ones. On 919 calculated states, most of them outside that fit, it misses the free energy's thermal part by 12% on average (about 13-fold in a rate at 280 °C), and by far more with bulky ligands, so it's shifted to match a like calculated state where there is one. Every site is taken to cover 0.2 nm², to match the calculated one, to ignore its neighbours and to trap each molecule that strikes it while it's empty. Desorption follows from that by detailed balance. “At once” marks a constant over kT/h, about 10¹³ s⁻¹, where this theory fails and no spread is given. A reaction's rate is how fast an unreacted site is converted for good, if that were its only reaction. A product can fall back until its by-product leaves, or until a further step uses it up, which is assumed to take a second. Only the time that a site spends unreacted is counted, so a rate can exceed that step's. An H atom that splits off an arriving molecule on a metal is assumed not to return. The rate includes the wait for a molecule, so it can't exceed the collisions, and methods that all reach that limit may still differ on the barrier. Tunnelling, other conformers and a weakly bound molecule's free gliding are left out, so the spread isn't the whole error. These are single steps on an ideal face, and not rates of growth.", "celsius": [150, 250, 350], "pressures_Pa": {"precursor": 10}}, "surfaces": {"Cu(111)": {"is": "bare Cu(111)", "work_function_eV": {"r²SCAN+rVV10": 4.93}}, "AlN": {"is": "AlN(0001), with NH₂ on three in four of the top Al atoms and NH₃ on the rest", "note": "The slab is undoped, so the field of the crystal's spontaneous polarisation isn't screened by carriers. Its lowest empty level lies at its back, which narrows its gap and can take an adsorbate's electron.", "slab's_band_edges_from_the_vacuum_eV": {"r²SCAN+rVV10": {"highest_filled": -5.23, "lowest_empty": -2.34}, "HSE06-D3(BJ)": {"highest_filled": -5.87, "lowest_empty": -2.4}}}}, "precursor_on_the_clean_surfaces": {"Cu(111)": {"cell": "0.88 nm², 64 atoms before the gas, 4×4 k-points and 540 eV", "whole_molecule": {"held_by": "2 bonds between its Hf and the face's Cu and 2 bonds between its O and the face's Cu", "shortest_distances_Å": {"its Hf to the face's Cu": 2.89, "its O to the face's Cu": 2.01}, "its_most_stretched_bond": "Hf–O, by 8%", "bader_charge_of_the_bound_molecule_e": -0.11, "binding_energy_eV": {"r²SCAN+rVV10": -1.34, "rev-vdW-DF2": -0.82, "optB88-vdW": -1.05, "spread": "0.52 eV (39%)"}, "vibrations": "calculated", "desorption": {"log10_prefactor_per_second_at_250_C": 20.2, "log10_rate_constant_per_second": {"r²SCAN+rVV10": [5.1, 8.0, 10.0], "rev-vdW-DF2": [11.3, 13.0, "at once"], "optB88-vdW": [8.6, 10.8, 12.3], "spread": [6.2, 5.0, null]}}}, "fastest_reaction_by_r²SCAN+rVV10_at_250_C": {"equation": "HfCp(OMe)₃ → Hf(OMe)₃* + C₅H₅*", "doubts": ["Some of these results are doubtful; see the notes after them."], "sort": "scission of its Hf–C₅H₅ bond", "lengths_at_its_top_Å": {"Hf–C, parting": 3.68}, "bader_charge_of_the_gas's_atoms_at_its_end_e": 0.06, "barrier_eV": {"r²SCAN+rVV10": 0.76, "rev-vdW-DF2": 0.79, "optB88-vdW": 0.84, "spread": "0.08 eV (11%)"}, "top_eV": {"r²SCAN+rVV10": -0.57, "rev-vdW-DF2": -0.03, "optB88-vdW": -0.21, "spread": "0.54 eV (95%)"}, "reaction_energy_eV": {"r²SCAN+rVV10": -1.65, "rev-vdW-DF2": -1.14, "optB88-vdW": -1.29, "spread": "0.51 eV (31%)"}, "vibrations": "calculated", "log10_prefactor_per_second_at_250_C": 12.6, "notes_on_the_results": {"doubts": ["On its path the molecule comes near its periodic image, so the values include that contact."]}}, "log10_rate_of_the_fastest_reaction_per_site_per_second": {"r²SCAN+rVV10": [3.0, 1.6, -0.4], "rev-vdW-DF2": [-3.5, -3.6, -4.5], "optB88-vdW": [-1.3, -1.9, -3.3], "spread": [6.5, 5.2, 4.1]}, "other_reactions": [{"equation": "HfCp(OMe)₃ → Hf(C₅H₅)(OMe)₂* + OMe*", "doubts": ["Some of these results are doubtful; see the notes after them."], "r²SCAN+rVV10": {"top_eV": -0.75, "reaction_energy_eV": -1.08}, "notes_on_the_results": {"doubts": ["At 250 °C its product mostly falls back.", "On its path the molecule comes near its periodic image, so the values include that contact.", "Its reaction energy is that of a lower form of the product, to which no way was calculated."]}}, {"equation": "HfCp(OMe)₃ → C₈H₁₃HfO₃* + H*, by C–H scission", "doubts": ["Some of these results are doubtful; see the notes after them."], "r²SCAN+rVV10": {"top_eV": -0.17, "reaction_energy_eV": -1.22}, "notes_on_the_results": {"doubts": ["On its path the molecule comes near its periodic image, so the values include that contact.", "Its reaction energy is that of a lower form of the product, to which no way was calculated."]}}]}, "AlN": {"cell": "1.00 nm², 144 atoms before the gas, 1×1 k-points and 540 eV", "whole_molecule": {"held_by": "no bond or hydrogen bond, going by distances", "shortest_distances_Å": {"its Hf to the face's H": 3.31}, "bader_charge_of_the_bound_molecule_e": -0.01, "binding_energy_eV": {"r²SCAN+rVV10": -0.8, "rev-vdW-DF2": -0.65, "optB88-vdW": -0.92, "HSE06-D3(BJ)": -0.8, "ωB97M-V": -0.88, "spread": "0.27 eV (34%)"}, "vibrations": "calculated", "desorption": {"log10_rate_constant_per_second": {"r²SCAN+rVV10": [12.2, "at once", "at once"], "rev-vdW-DF2": ["at once", "at once", "at once"], "optB88-vdW": [10.8, 12.6, "at once"], "HSE06-D3(BJ)": [12.3, "at once", "at once"], "ωB97M-V": [11.3, "at once", "at once"]}}}, "fastest_reaction_by_r²SCAN+rVV10_at_250_C": {"equation": "N–H* + HfCp(OMe)₃ → N–Hf(C₅H₅)(OMe)₂* + MeOH", "doubts": ["Some of these results are doubtful; see the notes after them."], "sort": "exchange of its OMe with the face's N–H", "lengths_at_its_top_Å": {"N–H, parting": 1.64, "H–O, forming": 1.02, "Hf–N, forming": 3.03}, "barrier_eV": {"r²SCAN+rVV10": 1.26, "rev-vdW-DF2": 1.39, "optB88-vdW": 1.32, "HSE06-D3(BJ)": 1.25, "ωB97M-V": 1.29, "spread": "0.14 eV (11%)"}, "top_eV": {"r²SCAN+rVV10": 0.46, "rev-vdW-DF2": 0.74, "optB88-vdW": 0.39, "HSE06-D3(BJ)": 0.46, "ωB97M-V": 0.41, "spread": "0.35 eV (76%)"}, "reaction_energy_with_the_by_product_in_the_gas_eV": {"r²SCAN+rVV10": -0.18, "rev-vdW-DF2": 0.06, "optB88-vdW": -0.17, "HSE06-D3(BJ)": -0.32, "ωB97M-V": -0.42, "spread": "0.48 eV (267%)"}, "desorption_barrier_of_the_by_product_eV": {"r²SCAN+rVV10": 0.13, "rev-vdW-DF2": 0.06, "optB88-vdW": 0.18, "HSE06-D3(BJ)": 0.01, "ωB97M-V": 0.04, "spread": "0.17 eV (131%)"}, "vibrations": "calculated", "log10_prefactor_per_second_at_250_C": 11.2, "notes_on_the_results": {"doubts": ["Another proposed path, which might be lower, came to nothing in DFT."]}}, "log10_rate_of_the_fastest_reaction_per_site_per_second": {"r²SCAN+rVV10": [-11.1, -10.0, -9.2], "rev-vdW-DF2": [-14.5, -12.8, -11.6], "optB88-vdW": [-10.3, -9.4, -8.7], "HSE06-D3(BJ)": [-11.1, -10.0, -9.2], "ωB97M-V": [-10.5, -9.6, -8.9], "spread": [4.2, 3.4, 2.9]}, "other_reactions": [{"equation": "N–H* + HfCp(OMe)₃ → N–Hf(OMe)₃* + CpH", "r²SCAN+rVV10": {"top_eV": 1.0, "reaction_energy_with_the_by_product_in_the_gas_eV": -0.57, "the_same_with_the_product_settled_to_a_lower_form_which_the_rates_do_not_use_eV": -0.71}, "notes_on_the_results": {"doubts": ["A path with a saddle 0.45 eV lower was passed over, for its poorer product or its other stages."]}}]}}, "comparison": {"about": "These are calculated steps on ideal slabs, and no forecast of whether or where a film grows, even where the methods agree. A rule that we built on such steps called 22 of 50 published cases of selective deposition rightly (44%), where always saying “no selectivity” gets 25. What follows comes from the same states as the rates above. The precursor's uptake is how often an empty site gains it for at least a second. Where the bound molecule stays that long, every collision is assumed to count, less any that a calculated saddle before that state turns back. Otherwise it's the collisions times the chance of its likeliest reaction that leaves its central atom there. It has a range where a product can fall back or carry that atom off, or where the whole molecule, if it ignored its neighbours, would fill most sites but leaves within a second, as the further step that uses that state up takes a second or no time. Where r²SCAN+rVV10 has a by-product leave within that second, its calculated exit is the further step, and gives no range.", "log10_of_the_precursor's_uptake_on_Cu(111)_over_that_on_AlN": {"r²SCAN+rVV10": [14.1, "11.6 to 12.7", "8.9 to 10.9"], "rev-vdW-DF2": [11.0, 9.2, "7.1 to 8.5"], "optB88-vdW": ["9.1 to 10.1", 7.5, "5.5 to 7.3"], "spread": [5.0, 5.2, 3.6]}, "at_250_C": "By r²SCAN+rVV10, on Cu(111) the precursor is taken up by reacting (HfCp(OMe)₃ → Hf(OMe)₃* + C₅H₅*), at about 10^2 s⁻¹, or at about 10^3 s⁻¹ if the product of another path (HfCp(OMe)₃ → Hf(C₅H₅)(OMe)₂* + OMe*), which can fall back, is used up at once. On AlN the precursor is taken up by reacting (N–H* + HfCp(OMe)₃ → N–Hf(C₅H₅)(OMe)₂* + MeOH), at under 10^-10 s⁻¹. On AlN that reaction may have an easier way than the one that is given, so the rate may be too low. Its calculated uptake is at least tenfold faster on Cu(111) by all 3 methods."}, "run_times": {"about": "Measured hours of all the calculations that this pair draws on, most of which other records share. A card is a GPU.", "programs": ["dft", "dft", "PET-MAD-S 1.6.0", "dft-python", "simple-dftd3 1.7"], "r²SCAN+rVV10": {"core_hours": 1567.14}, "rev-vdW-DF2": {"core_hours": 65.41}, "optB88-vdW": {"core_hours": 57.88}, "HSE06-D3(BJ)": {"core_hours": 15.0, "card_hours": 0.01}, "ωB97M-V": {"core_hours": 36.98, "card_hours": 0.01}, "searches, and other runs": {"core_hours": 301.58, "card_hours": 0.1}}}